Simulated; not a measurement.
{"formula": "La2Cu3Ge", "space_group": "Fmmm", "property": "Bader charges", "method": {"name": "r²SCAN, with Bader's analysis of the density", "program": "our DFT code", "known_error": "In our tests on over 100 crystals, our DFT code's and VASP's mean charges of an element differed by 0.01 e in the median, and by about 0.3 e at most, in perchlorates, where our DFT code's match a calculation with all the electrons."}, "notes": ["Sites are numbered by element in the order of the structure's list, and are given only where an element's atoms differ by 0.05 e or more.", "A Bader charge is not an oxidation state: in a salt it's usually smaller, and in an alloy it also counts how the atoms share the space.", "Our own script averages the atoms' charges, and gives any maximum of the density on a bond between two like atoms of a non-metal or metalloid to those atoms.", "Electrons between the atoms, as in an electride, count as an atom's unless the density has a maximum there."], "structure": {"cell": {"a": 8.022, "b": 8.666, "c": 14.849}, "sites": [["La", "8f", 0.25, 0.25, 0.25], ["La", "8g", 0.2372, 0, 0], ["Cu", "8i", 0, 0, 0.1678], ["Cu", "16m", 0, 0.2484, 0.4162], ["Ge", "8i", 0, 0, 0.3355]], "relaxed_in": "r²SCAN", "starting_structure": "a calculated one from the Alexandria database"}, "values": {"mean_charges_e": {"La": 1.49, "Cu": -0.62, "Ge": -1.14}, "charges_of_unlike_sites_e": {"Cu1": -0.57, "Cu2": -0.64}, "mean_basin_volumes_Å3": {"La": 22.8, "Cu": 19.4, "Ge": 25.3}}, "ground_state": {"method": "r²SCAN", "program": "our DFT code", "energy_above_hull_meV_per_atom": 45, "magnetic_order": "none"}, "run_times": {"this_property": ["Our DFT code, r²SCAN single point with Bader charges (12 atoms, 360 k-points): 12 s on 16 vCPUs (AMD EPYC)."]}}